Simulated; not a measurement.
{"formula": "Mg30NiCoO32", "space_group": "P4/mmm", "property": "magnetic ground state among collinear orders", "method": {"name": "r²SCAN+U (U = 2.4 eV on Ni and 2.3 eV on Co)", "program": "dft", "known_error": "On oxides and halides with a U in our tests, it told rightly whether a magnet has a net moment or is an antiferromagnet in 158 of 184, missed measured ordered moments by 0.3 μB on average, and gave an order to 10 of 11 that really have none. Its competing phases and elements may have used any of our builds. Put on one zero, their energies agreed within 0.13 meV per atom in nine of ten, but about one magnetic run in fifty ended in another state."}, "notes": ["The moments are spins alone, and a site's is that within a sphere whose radius is about 0.4 of its atom's shortest bond.", "A label such as O1 counts that element's sites, in the structure's order.", "In our tests on oxides, the gap in r²SCAN with a U missed measured ones by 0.5 eV on average, and was about as often too wide as too narrow."], "caution": "Some of these results are doubtful; see the notes after them.", "structure": {"cell": {"a": 8.411, "c": 8.411}, "sites": [["Mg", "1a", 0, 0, 0], ["Mg", "1c", 0.5, 0.5, 0], ["Mg", "2e", 0, 0.5, 0.5], ["Mg", "2f", 0, 0.5, 0], ["Mg", "4j", 0.25, 0.25, 0], ["Mg", "4k", 0.2495, 0.2495, 0.5], ["Mg", "8s", 0.2495, 0, 0.2506], ["Mg", "8t", 0.25, 0.5, 0.2502], ["Ni", "1b", 0, 0, 0.5], ["Co", "1d", 0.5, 0.5, 0.5], ["O", "2g", 0, 0, 0.2488], ["O", "2h", 0.5, 0.5, 0.2471], ["O", "4i", 0, 0.5, 0.25], ["O", "4l", 0.2498, 0, 0], ["O", "4m", 0.251, 0, 0.5], ["O", "4n", 0.2498, 0.5, 0], ["O", "4o", 0.2469, 0.5, 0.5], ["O", "8r", 0.25, 0.25, 0.2504]], "relaxed_in": "r²SCAN+U (U = 2.4 eV on Ni and 2.3 eV on Co)", "starting_structure": "a calculated one from the Materials Project"}, "values": {"magnetic_order": "ferrimagnetic", "kind_of_order_is_decided_in_this_method": false, "net_moment_μB_per_formula_unit": 1.0, "magnetisation_T": 0.02, "site_moments_μB": {"Ni": -1.69, "Co": 2.61, "O1": -0.04, "O2": 0.04, "O5": -0.04, "O7": 0.04}, "list_of_orders": [{"order": "spins opposed in all of the Co–Ni pairs at 5.95 Å and all of the Ni–Ni pairs at 8.41 Å", "energy_meV_per_magnetic_atom": -1.5}, {"order": "the ground state's order (spins opposed in all of the Co–Ni pairs at 5.95 Å and none of the Ni–Ni pairs at 8.41 Å)", "energy_meV_per_magnetic_atom": -1.5}, {"order": "spins opposed in half of the Co–Ni pairs at 5.95 Å and none of the Ni–Ni pairs at 8.41 Å", "energy_meV_per_magnetic_atom": -0.8}, {"order": "parallel spins", "energy_meV_per_magnetic_atom": 0}]}, "ground_state": {"method": "r²SCAN+U", "program": "dft", "energy_above_hull_meV_per_atom": 1}, "notes_on_the_results": {"notes": ["By their coarse meshes of k-points, the list's energies can be several meV off.", "The magnetic order is undecided, since the lowest states are too close to rank with confidence. One of them has opposed spins and no net moment, and the values are for another. Spins are opposed in all of the Co–Ni pairs at 5.95 Å and in none of the Co–Co pairs at 8.41 Å.", "This is the lowest state found from seven collinear starts. The list's distances and energies, per Ni or Co atom, are from rougher runs with fewer k-points, on the structure relaxed from parallel spins. With the full k-points, and relaxed only where that promised a gain, this state lies 1.5 meV per Ni or Co atom below parallel spins. Relaxing this order promised next to no gain, so its structure is the one to which the parallel start relaxed. In the rougher runs, an opposed order at −0.8 meV per Ni or Co atom has a gap in r²SCAN+U that is 0.06 eV wider than parallel spins'. The list leaves out further states, from −0.8 up.", "The electrons with a U may settle in several states, and this is the lowest that a search found in this cell. The orbitals with a U have less symmetry than the starting structure, and the atoms were free to follow."]}}